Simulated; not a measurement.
{"formula": "MgCrSF5", "space_group": "P1", "property": "relaxed structure and formation energy", "method": {"name": "r²SCAN+U (U = 1 eV on Cr)", "program": "dft", "known_error": "On oxides and halides with a U in our tests, it missed measured formation enthalpies by 0.03 eV per atom and volumes by 1% on average. Its competing phases and elements may have used any of our builds. Put on one zero, their energies agreed within 0.13 meV per atom in nine of ten, but about one magnetic run in fifty ended in another state."}, "notes": ["DFT took every step of the relaxation. No distortion of lower symmetry was looked for, except any that an order of spins or orbitals brings, so the crystal may be unstable against one.", "The hull is built from a list of measured and predicted phases of these elements, in the same method. Most of those were relaxed by a learned potential and then loosely by DFT, which in a few left the potential's cell as it was.", "The energies of the metals with a U, and of O₂, F₂ and Cl₂, each have a shift that is fitted to measured formation enthalpies.", "In our tests on fluorides of Cr and Co, the method favoured the metal's higher valence by about 0.2 eV per metal atom, which bears on the energy above the hull.", "A label such as Mg1 counts that element's sites, in the structure's order.", "The formation energy is relative to hcp Mg, Cr's fitted energy, orthorhombic S₈ and F₂'s fitted energy.", "Its gap is called direct or indirect in the zone of the magnetic cell, which is twice as large as the crystal's primitive cell and folds its bands.", "In our tests on five chlorides and bromides, the gap in r²SCAN with a U was up to 1.5 eV too narrow. We have tested no fluoride, whose gap may be several eV too narrow.", "r²SCAN+U can choose the wrong magnetic order, or give one to a crystal that really has none."], "caution": "Some of these results are doubtful; see the notes after them.", "values": {"formation_energy_eV_per_atom": -2.715, "energy_above_hull_meV_per_atom": 250, "band_gap_eV": 1.38, "gap_is_direct": true, "least_direct_gap_eV": 1.38, "density_g_per_cm3": 2.33, "volume_Å3_per_atom": 18.1, "magnetic_order": "antiferromagnetic", "kind_of_order_is_decided_in_this_method": true, "net_moment_μB_per_formula_unit": 0.0, "dimensions_of_bonding": 3, "is_polar": true, "nearest_neighbours_Å": {"Cr–F": 1.83, "Mg–F": 1.86, "S–S": 1.89}, "neighbours": {"Mg1": "5 F at 1.88 to 2.01 Å [distorted MgF₅ square pyramid]", "Mg2": "4 F (1 at 1.86, 1 at 1.87 and 2 at 1.89 Å) [MgF₄ tetrahedron, angles 98 to 117°]", "Cr1": "6 F at 1.88 to 1.97 Å [CrF₆ octahedron, angles 77 to 95°]", "Cr2": "5 F at 1.83 to 1.91 Å [CrF₅ square pyramid]", "S1 and S2": "1 S at 1.89 Å", "F1, F3, F4, F6, F7, F9 and F10": "1 Cr at 1.83 to 1.91 Å and 1 Mg at 1.87 to 2.01 Å", "F2": "2 Mg at 1.86 and 1.88 Å (121° apart)", "F5 and F8": "2 Cr at 1.90 to 1.97 Å (101° apart)"}, "shortest_distances_of_other_pairs_Å": {"Mg–Cr": 2.95, "Cr–Cr": 2.99, "Mg–Mg": 3.26}, "lowest_mixture_of_other_formulas": [{"formula": "CrF3", "space_group": "R-3c", "share_of_atoms": 0.5, "formation_energy_eV_per_atom": -3.044, "structure_is_from": "the Materials Project"}, {"formula": "MgF2", "space_group": "P4_2/mnm", "share_of_atoms": 0.375, "formation_energy_eV_per_atom": -3.849, "structure_is_from": "the Materials Project"}, {"formula": "S", "share_of_atoms": 0.125}], "energy_above_that_mixture_meV_per_atom": 250}, "structure": {"cell": {"a": 5.731, "b": 8.431, "c": 7.938, "alpha": 110.9, "beta": 117.17, "gamma": 100.65}, "sites": [["Mg", "1a", 0, 0, 0], ["Mg", "1a", 0.1414, 0.6561, 1.0494], ["Cr", "1a", 0.8822, 0.9152, 0.2912], ["Cr", "1a", 1.053, 0.1669, 0.7433], ["S", "1a", 0.1394, 0.569, 0.5448], ["S", "1a", 0.2969, 0.4726, 0.3885], ["F", "1a", 0.2048, 0.045, 0.3039], ["F", "1a", 0.0317, 0.7738, 0.8862], ["F", "1a", 0.5423, 0.7764, 0.2521], ["F", "1a", 0.7645, 1.0285, 0.7418], ["F", "1a", 0.8732, 0.1465, 0.4618], ["F", "1a", 0.6818, 0.9138, 1.0248], ["F", "1a", 1.0523, 0.4026, 0.8754], ["F", "1a", 1.1125, 0.9633, 0.5928], ["F", "1a", 0.914, 0.6893, 0.1613], ["F", "1a", 1.2883, 0.1834, 1.0135]], "relaxed_in": "r²SCAN+U (U = 1 eV on Cr)", "before_relaxation": {"source": "a calculated one from the Alexandria database", "space_group": "P1", "cell": {"a": 5.964, "b": 7.174, "c": 8.087, "alpha": 108.14, "beta": 104.35, "gamma": 105.66}, "sites": [["Mg", "1a", 0, 0, 0], ["Mg", "1a", 0.0339, 0.5302, 0.9416], ["Cr", "1a", 0.7069, 0.795, 0.1875], ["Cr", "1a", 0.7715, 0.085, 0.5792], ["S", "1a", 0.024, 0.4473, 0.3989], ["S", "1a", 0.3524, 0.5983, 0.5675], ["F", "1a", 0.0395, 0.0061, 0.248], ["F", "1a", 0.1207, 0.7916, 0.9083], ["F", "1a", 0.3683, 0.5853, 0.0996], ["F", "1a", 0.4278, 0.8711, 0.6125], ["F", "1a", 0.6086, 0.0272, 0.3072], ["F", "1a", 0.6563, 0.8396, 0.9573], ["F", "1a", 0.7808, 0.3726, 0.6935], ["F", "1a", 0.8007, 0.808, 0.4434], ["F", "1a", 0.8254, 0.5716, 0.0872], ["F", "1a", 0.9829, 0.1783, 0.8656]]}}, "notes_on_the_results": {"notes": ["The crystal's relaxation moved far from the starting structure.", "Through its 5 F, Mg1 shares edges with 2 Cr, and a corner with 1 Mg (Mg–F–Mg 121°). Through its 4 F, Mg2 shares corners with 1 Mg (Mg–F–Mg 121°) and 3 Cr. Through its 6 F, Cr1 shares edges with 1 Mg and 1 Cr, and corners with 2 Mg. Through its 5 F, Cr2 shares edges with 1 Mg and 1 Cr, and a corner with 1 Mg. That count leaves out S.", "Started from a learned potential's guess instead, DFT relaxes the crystal into another form, which isn't clearly lower.", "Another structure of this formula, one from Alexandria in space group P-1, lies 65 meV per atom below the crystal. That structure has a formation energy of −2.780 eV per atom and 13.6 Å³ per atom, and is listed with 16 atoms in its primitive cell. On its own mesh of k-points, that structure's gap is 1.2 eV in r²SCAN+U (a full calculation may find another magnetic order, and a gap that differs by about 1 eV).", "Occupations of the d shells' natural orbitals, out of 1 for each spin, with U = 1 eV on Cr: Cr1, majority 0.97 × 3, 0.25, 0.23 and minority 0.20, 0.19, 0.09, 0.08 × 2; Cr2, majority 0.97 × 3, 0.25, 0.22 and minority 0.21, 0.17, 0.10, 0.09, 0.08."]}, "run_times": {"relaxation_and_ground_state": ["The learned potential PET-OMat, first guess at the structure, which DFT may not use (16 atoms): 22 s on 4 vCPUs (Intel Xeon).", "r²SCAN+U single point, 64 runs (spin-polarised): from 7 s (32 atoms, 18 k-points, light settings) to 43 s (16 atoms, 160 k-points) on 16 vCPUs (AMD EPYC), summing to 18 min.", "r²SCAN+U single point, 6 runs (16 atoms, light settings): from 19 s to 31 s (both of those: 30 k-points, spin-polarised) on 4 vCPUs (AMD EPYC), summing to 2.3 min.", "r²SCAN+U search for the lowest filling of the orbitals, 3 runs (spin-polarised, light settings): from 42 s (32 atoms, 8 k-points) to 89 s (16 atoms, 12 k-points) on 4 vCPUs (AMD EPYC), summing to 3.1 min.", "r²SCAN+U relaxation, 8 runs (spin-polarised): from 14 s (16 atoms, 36 k-points, 2 steps) to 2.1 min (32 atoms, 75 k-points, 8 steps) on 16 vCPUs (AMD EPYC), summing to 6.6 min.", "r²SCAN+U single point with band energies, 2 runs (32 atoms, 75 k-points, spin-polarised): 1.8 min (bands at 58 k-points) and 1.9 min (bands at 77 k-points) on 16 vCPUs (AMD EPYC).", "Together these used 7.9 vCPU-hours."]}}